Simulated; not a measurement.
{"property": "capture of carriers at a defect's level", "host": "monoclinic HfO₂", "formula": "HfO2", "space_group": "P2_1/c", "defect": "Be on a site of Hf", "symbol": "Be_Hf", "level": "(0/-1)", "method": "Every value is calculated by DFT, and not measured, in our plane-wave PAW DFT code. Each is under its method's name: the screened hybrid HSE06; DD-r²SCAN, which is r²SCAN with a share of 1/ε∞ = 0.22 of unscreened exact exchange; the middle-range hybrid HISS; or plain r²SCAN, whose gap is too narrow. The cell has 144 sites, on r²SCAN's lattice, with one mean-value k-point and smooth cutoffs centred on 510 eV (HSE06 and HISS) and 540 eV (DD-r²SCAN and r²SCAN). Each charge's start came from a search of many sites, shapes and spins in r²SCAN and HSE06. HSE06 relaxed those starts. To find two states that a downhill path joins, one charge's structure is then given the other charge and relaxed. Each method relaxed both states at those spins, and followed each along the line through the minima, with closed shells kept unpolarised. Lower electronic states were searched for at both minima's structures, and not at the other points. The points take a looser SCF tolerance than the default, which moved a test's energy by under 0.2 meV. Where the carrier leaves its orbital on the defect, the difference of the two curves is extended as a straight line. Levels have Kumagai and Oba's correction (Phys. Rev. B 89, 195205), and count from that method's own band edges. The ions beyond the cell are added, as a second vibration that a point charge displaces, to the relaxation energies, Huang–Rhys factors, light, barriers and cross-sections. Cross-sections follow Alkauskas, Yan and Van de Walle (Phys. Rev. B 90, 075202), on each method's anharmonic curves. All take HSE06's electron–phonon coupling with the bands within 26 meV of the edge, uncorrected for the cell's charge, and a point charge's Sommerfeld factor at HSE06's harmonic mean mass. That analysis is by our own code. There is no spin–orbit coupling, dispersion term, vibrational entropy or narrowing of the gap by vibrations.", "lab_check": {"result": "This kind missed most of the marks that were set before it was compared with measurements. Only its levels passed. The figures are HSE06's, mostly for Si, Ge and GaN, and no gate oxide or silicon nitride was checked.", "levels": "Passed in HSE06 and DD-r²SCAN, and missed in the other two. 55 of 57 were found, and missed by 0.13 eV on average (10% of the gap), and by up to 0.67. DD-r²SCAN's missed by 0.13, HISS's by 0.18 and r²SCAN's by 0.28. Differences within a host missed by 0.14 eV, which is 90% of their mean size, though those over 0.2 eV had the right sign in 93% of pairs. The only three in oxides (Ga₂O₃ and ZnO) were all about 0.4 eV too shallow (34 to 71% of their depth). HSE06's gaps of GaN and AlN are 8% too narrow, and the other hybrids' 5 to 16% too wide. Oxides' gaps may be further off.", "relaxation_energies": "Missed. 20 were too large by 0.17 eV on average (53% of the measured mean), as an offset and not a factor, and the other hybrids' were larger still. In GaN about 0.07 eV of that comes from how the measured ones are defined. Changes within a host were good to 28%, and those over 0.1 eV had the right sign in 96% of pairs. Ten phonon energies were 37% too low, largely as they leave out the ions beyond the cell.", "light": "Missed. All 16 energies were too low, by 0.45 eV on average (17%; DD-r²SCAN's missed by 12% and HISS's by 11%) and by up to 1.3 in ZnO, though changes over 0.2 eV within a host all had the right sign. Ten widths in GaN were within 11% on average, but their order was unreliable.", "cross_sections": "Missed badly. 30 of 44 got a value. The 16 that release under three times their relaxation energy were off by a median factor of 10, and by up to 10⁵. The other 14 were off by a median factor of about 6,000, and by up to 10¹⁰ or more, nearly all too low, as were all 7 at attractive centres.", "barriers": "Missed. The cross-sections' own had a value for only 11, which missed by 0.02 eV on average, or as much as their size. Of the 16 classical barriers on the curves, 8 were under 0.1 eV, and the rest were 0.12 to 2.3 eV. So a high barrier or a small cross-section here doesn't show that the real capture is slow."}, "known_error": "A random sample, of 69 levels of 25 defects, was repeated in HSE06 in a cell about twice as large, at one k-point. In gaps over 2 eV the levels moved by 0.3% of the gap on average, the relaxation energies by 1.5% of their mean and the barriers by 5% of theirs. In narrower gaps those were 1.3%, 7% and 27%, the last mostly in a few cases. Cross-sections typically moved under twofold, but at worst by over 10⁵ (in Ge). By the later, fuller set of those repeats, about one in nine distances between the minima, and one in seven Huang–Rhys factors, moved by 10% or more. Searching 26 crossings in all coordinates changed their barriers by about 20% of their mean, and lowered 5 by over 0.1 eV. In a small cell, VASP's HSE06 repeated 172 sums of the two relaxation energies to 0.3% of their mean in the wider gaps, and to 0.5% in the narrower. In one more it ended in another electronic state, and was 55% higher. A barrier that rests on an extended curve is rough. Searching 47 defects again, with three times the random moves, found a state that was over 0.1 eV lower at 5 of their 154 stable charges (3%), all in oxides.", "definitions": "Q is the mass-weighted distance along the straight line from the higher charge's minimum (x = 0) to the lower's (x = 1). A charge's relaxation energy is its energy at the other's structure above its own minimum. Its phonon energy is from the cell's curvature along Q about that minimum, and its Huang–Rhys factor counts the phonons in its relaxation. A barrier on the curves is the least classical energy at which the two states meet, with the carrier at its band's edge. Tunnelling or a crossing off the line can make a real activation energy far lower, and a repulsive centre's field adds to it. Marcus's is (released − λ)²/4λ, for the mean relaxation energy λ, where the two are within twofold. A capture is inverted if it releases more than the final charge's relaxation energy. Light's energies are vertical ones, between the level and that band's edge. They're given where they lie in the gap and both charges keep the carrier on the defect, and don't show that it glows. A width is at half height, for a Gaussian. It takes one vibration along the line for all those in the cell, and so is narrower than they would give wherever soft and stiff ones both take part. A cross-section is for direct capture by many phonons alone, into one final structure, and is the coefficient over √(3kT/m), with the density-of-states mass. It leaves out capture through excited or hydrogen-like states, other vibrations, Auger capture and light, so a real one can be far larger. The carrier is taken to be in its band, though many oxides trap holes by themselves. A host's atom between the sites, with an empty site beside it, has sometimes just swung aside by about 1 Å, with its bonds whole. A small v is a vacancy.", "notes_with_values_in_HSE06_unless_they_name_another_method": ["In this host HSE06 traps a hole with no defect, about 0.11 eV from its band's edge. So a defect binds one only by as much as its level is deeper than that.", "Some of these results are doubtful; see the notes after them."], "band_gap_eV": {"HSE06": 5.72, "DD-r²SCAN": 6.58, "HISS": 6.58, "r²SCAN": 4.59}, "level_above_valence_band_eV": {"HSE06": 1.13, "DD-r²SCAN": 1.37, "HISS": 1.62, "r²SCAN": 0.1}, "distance_between_the_minima_u½Å": {"HSE06": 4.94, "DD-r²SCAN": 5.15, "HISS": 5.29, "r²SCAN": 5.07}, "longest_move_of_an_atom_Å": {"HSE06": 0.52, "DD-r²SCAN": 0.5, "HISS": 0.49, "r²SCAN": 0.56}, "part_of_each_relaxation_energy_from_ions_beyond_the_cell_eV": 0.28, "states": [{"charge": 0, "net_spin_μB": 0, "structure_in_HSE06": "One Be lies between the sites, with 3 O at 1.52 to 1.56 Å and 1 Hf at 2.58 Å. A 7-fold site of Hf is empty, 1.10 Å from the Be. Of the host's other atoms, these have drawn together: O–O from 2.53 to 1.48 Å. Of the host's other atoms, these have drawn apart: O–Hf from 2.05 to 2.72 Å.", "relaxation_is_a_rough_one_from_an_extended_curve_in": "HSE06 and r²SCAN", "relaxation_energy_eV": {"HSE06": 2.36, "DD-r²SCAN": 2.3, "HISS": 3.0, "r²SCAN": 0.89}, "phonon_energy_meV": {"HSE06": 48, "DD-r²SCAN": 49, "HISS": 54, "r²SCAN": 43}, "Huang_Rhys_factor": {"HSE06": 46.0, "DD-r²SCAN": 44.0, "HISS": 54.0, "r²SCAN": 17.0}}, {"charge": -1, "net_spin_μB": 1, "structure_in_HSE06": "One Be lies between the sites, with 3 O at 1.52 to 1.57 Å and 1 Hf at 2.59 Å. A 7-fold site of Hf is empty, 1.08 Å from the Be.", "relaxation_is_a_rough_one_from_an_extended_curve_in": "HSE06, DD-r²SCAN, HISS and r²SCAN", "relaxation_energy_eV": {"HSE06": 4.42, "DD-r²SCAN": 4.51, "HISS": 4.83, "r²SCAN": 4.05}, "phonon_energy_meV": {"HSE06": 32, "DD-r²SCAN": 30, "HISS": 30, "r²SCAN": 28}, "Huang_Rhys_factor": {"HSE06": 130.0, "DD-r²SCAN": 140.0, "HISS": 150.0, "r²SCAN": 140.0}}], "electron_capture": {"reaction": "Be_Hf(0) + e⁻ → Be_Hf(-1)", "centre": "neutral", "energy_released_eV": {"HSE06": 4.59, "DD-r²SCAN": 5.21, "HISS": 4.95, "r²SCAN": 4.48}, "barrier_rests_on_an_extended_curve_in": "HSE06, DD-r²SCAN, HISS and r²SCAN", "barrier_on_the_curves_eV": {"HSE06": 0.0, "DD-r²SCAN": "0.0 to 0.2, by where the extension begins", "HISS": 0.0, "r²SCAN": "0.0 to 0.2, by where the extension begins"}, "Marcus's_barrier_eV": {"HSE06": 0.11, "DD-r²SCAN": 0.24, "HISS": 0.07}, "no_cross_section": "No usable electron–phonon coupling was obtained."}, "hole_capture": {"reaction": "Be_Hf(-1) + h⁺ → Be_Hf(0)", "centre": "attractive", "energy_released_eV": {"HSE06": 1.13, "DD-r²SCAN": 1.37, "HISS": 1.62, "r²SCAN": 0.1}, "barrier_rests_on_an_extended_curve_in": "r²SCAN", "Marcus's_barrier_eV": {"HSE06": 0.38, "DD-r²SCAN": 0.3, "HISS": 0.33}, "no_cross_section": "No usable electron–phonon coupling was obtained."}, "agreement_between_methods": {"the_level_lies": {"in the gap's lower half": "HSE06, DD-r²SCAN, HISS and r²SCAN"}, "the_lower_barrier_on_the_curves_is": {"the electron's": "HSE06 and HISS"}, "the_electron's_capture_is": {"inverted": "HSE06, DD-r²SCAN, HISS and r²SCAN"}, "the_hole's_capture_is": {"not inverted": "HSE06, DD-r²SCAN, HISS and r²SCAN"}, "range_of_λ_among_the_hybrids_as_percent_of_its_mean": 15}, "atoms_in_HSE06": {"orbital_that_takes_the_carrier": "By Löwdin's projections at x = 0.4 and one k-point, which can make like atoms differ, it has 46% on O7 (mostly p) and 41% on O8 (mostly p), and 8% on the half of the atoms that is furthest from the defect.", "bonds_and_near_distances_that_change_most_Å_from_0_to_-1": ["O7–O8 1.484 → 2.201", "O8–Hf4 2.721 → 2.139", "Hf3–O8 2.996 → 3.498", "O7–Hf3 2.368 → 2.240", "Hf2–O9 2.062 → 2.182", "Hf4–O10 2.136 → 2.233"], "columns": "atom | place at x = 0, in Å from the defect's middle | move to x = 1, in Å | moments at x = 0 and 1, in μB | Bader charges likewise", "nearest_atoms": ["Be1 | 0.50 -0.20 0.13 | -0.01 0.03 0.00 | 0.00 0.00 | 1.75 1.75", "O1 | 0.72 -1.33 -0.85 | -0.01 0.02 0.00 | 0.00 0.00 | -1.49 -1.50", "O2 | 1.28 1.14 0.11 | 0.00 0.01 0.00 | 0.00 0.01 | -1.48 -1.48", "O3 | 0.35 -0.55 1.65 | -0.01 0.02 0.00 | 0.00 0.00 | -1.48 -1.48", "O4 | -2.20 -1.01 0.96 | -0.01 -0.01 0.01 | 0.00 0.00 | -1.37 -1.38", "O5 | -1.71 1.91 1.14 | 0.00 -0.03 -0.01 | 0.00 0.01 | -1.35 -1.35", "O6 | -1.69 -0.99 -1.92 | -0.04 0.03 0.02 | 0.00 0.01 | -1.37 -1.37", "O7 | -1.62 1.78 -1.75 | 0.28 -0.02 0.08 | 0.00 0.62 | -0.73 -0.95", "Hf1 | 1.98 0.64 2.07 | 0.00 0.01 0.00 | 0.00 0.00 | 2.75 2.75", "Hf2 | -2.21 0.38 -3.32 | -0.06 0.14 0.11 | 0.00 0.00 | 2.75 2.77", "O8 | -2.86 2.20 -2.45 | -0.51 -0.09 0.01 | 0.00 0.29 | -0.75 -1.20", "Hf3 | -0.07 3.25 -2.77 | 0.00 -0.01 0.00 | 0.00 0.01 | 2.76 2.76", "O9 | -1.14 -0.95 -4.47 | -0.03 0.03 0.04 | 0.00 0.00 | -1.40 -1.41", "Hf4 | -5.33 3.31 -2.74 | 0.16 -0.08 0.01 | 0.00 0.02 | 2.74 2.77", "O10 | -6.34 4.27 -4.36 | 0.04 -0.02 -0.01 | 0.00 0.00 | -1.40 -1.41"]}, "curves_in_HSE06": {"columns": "x | Q in u½Å | the cell's energy in eV above its own minimum, of Be_Hf(0) | of Be_Hf(-1). Brackets mark a point that the curve leaves out, as one charge's electrons are changing their state there or before it, and a dash one that wasn't obtained.", "points": ["-0.50 | -2.48 | 2.641 | –", "-0.39 | -1.92 | 1.437 | –", "-0.27 | -1.34 | 0.631 | –", "-0.17 | -0.82 | 0.214 | (4.967)", "0.00 | 0.00 | 0.000 | (4.156)", "0.20 | 0.99 | 0.223 | 2.460", "0.40 | 1.98 | 0.735 | 1.240", "0.60 | 2.96 | 1.312 | 0.500", "0.80 | 3.95 | 1.707 | 0.117", "1.00 | 4.94 | (1.823) | 0.000", "1.22 | 6.01 | (1.841) | 0.133", "1.46 | 7.20 | (2.050) | 0.625", "1.67 | 8.24 | (2.654) | 1.453", "1.86 | 9.19 | – | 2.657"]}, "host_crystal": {"primitive_cell_Å": ["5.1136 0.0000 -0.0068", "0.0000 5.1816 0.0000", "-0.8647 0.0000 5.2237"], "supercell_matrix": [[-1, 2, -1], [1, 2, 1], [2, -1, -1]], "nearest_image_Å": 12.4, "means_over_directions_in_r²SCAN": {"optical_permittivity": 4.55, "static_permittivity": 17.6, "mean_longitudinal_optical_phonon_meV": 83}, "masses_of_one_band_and_valley_in_HSE06": {"electron": {"density_of_states": 1.6, "harmonic_mean": 1.3}, "hole": {"density_of_states": 3.1, "harmonic_mean": 2.7}}}, "notes_on_the_results": {"notes_with_values_in_HSE06_unless_they_name_another_method": ["This Be_Hf(0) lies 0.55 eV above the lowest that was found at that charge, and so is metastable. The level between the two charges' lowest states is at 1.68 eV from the valence band's edge.", "In Be_Hf(0), Be has left its site.", "The search for starts, in HSE06 or r²SCAN, met a state a little under its own lowest Be_Hf(0), at this charge or another, in which the host had rearranged further or another defect had formed. That state wasn't taken as a start.", "At the other charge's structure Be_Hf(0) has a lower electronic state than the one whose values are given: by 1.06 eV in DD-r²SCAN (net spin 2 μB) and 1.24 eV in HISS (net spin 2 μB).", "In Be_Hf(-1), Be has left its site.", "Be_Hf(-1) is never the lowest charge (a negative U), by at least 0.36 eV: 0 and -2 are equal at 1.33 eV from the valence band's edge.", "In r²SCAN a curve has a hump between the minima, so the straight line is a poor path, and its barriers, phonon energies and cross-sections may be far off."]}, "run_times": ["HSE06 relaxation and search for lower electronic states in our DFT code, 4 runs (144 atoms): 29 to 68 s each on one H100.", "HSE06 in our DFT code: both charges' relaxations, the points of both curves, and the searches for lower electronic states (144 atoms): 274 s on one H100.", "HSE06 relaxation of the perfect supercell, and band edges in the primitive cell, in our DFT code (144 atoms): 19 s on one H200.", "HSE06 electron–phonon couplings with the band edges in our DFT code (144 atoms): 72 s on one H100.", "DD-r²SCAN in our DFT code: both charges' relaxations, the points of both curves, and the searches for lower electronic states (144 atoms): 320 s on one H100.", "DD-r²SCAN relaxation of the perfect supercell, and band edges in the primitive cell, in our DFT code (144 atoms): 17 s on one H200.", "HISS in our DFT code: both charges' relaxations, the points of both curves, and the searches for lower electronic states (144 atoms): 380 s on one H100.", "HISS relaxation of the perfect supercell, and band edges in the primitive cell, in our DFT code (144 atoms): 49 s on one H200.", "r²SCAN in our DFT code: both charges' relaxations, the points of both curves, and the searches for lower electronic states (144 atoms): 5,144 s on 32 vCPUs (Intel Xeon).", "r²SCAN relaxation of the perfect supercell, and band edges in the primitive cell, in our DFT code (144 atoms): 20 s on 32 vCPUs (AMD EPYC)."]}